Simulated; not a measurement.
{"formula": "FeAl3Si2", "space_group": "Pbcn", "property": "orbital make-up of the electronic states", "method": {"name": "r²SCAN, with Löwdin's projections of the states", "program": "our DFT code", "known_error": "In our tests on 61 crystals, our DFT code and VASP agreed within 0.05 eV on a centre and 1 point on a share nine times in ten, but another choice of orbitals often changes a share by 10 to 60% of itself, and typically moves a centre by 0.1 eV, or by 0.3 for an early metal's d and 0.7 for a metal's p."}, "notes": ["Our DFT code projects the states on free atoms' orbitals, made orthogonal by Löwdin's method, and our own script averages over energy, so counts and shares are approximate.", "A shell's centre is the mean energy of the middle 80% of its filled states, over all its element's atoms, and its marks are the means around their 10% and 90% points. Its count includes its share of the bonds, so a formally empty shell has one too.", "Energies are from the Fermi level, and states are counted down to −12 eV, or −17 for Al 3p and Si 3p. A shell may have gaps between its marks, so its centre is a mean and needn't be a level. Weight in a distant band can pull a mark far out, and the centre too.", "Densities of states are of both spins, and are converged to about 5%, except beside narrow peaks and in dips. Those at the Fermi level are averaged over about 0.1 eV, so beside a steep edge they take in its tail.", "The rest of the states lies in shells that aren't named, such as most elements' outer s, or in no orbital, as between the atoms. Most metals' empty p shells aren't projected on, so their neighbours' counts and shares take in part of that weight.", "The remaining notes are on the crystal's structure and ground state.", "r²SCAN puts the magnetic metals Cr, Fe and Co too low in energy beside many of their compounds, so one that has been made can seem unstable, most of all where that element is among its competing phases."], "values": {"filled_shells": {"Fe 3d": {"electrons_per_atom": 7.2, "centre_eV": -2.03, "lower_mark_eV": -4.2, "upper_mark_eV": -0.8}, "Al 3p": {"electrons_per_atom": 2.1, "centre_eV": -4.8, "lower_mark_eV": -10.3, "upper_mark_eV": -1.3}, "Si 3p": {"electrons_per_atom": 2.8, "centre_eV": -4.17, "lower_mark_eV": -8.5, "upper_mark_eV": -1.1}}, "states_at_the_fermi_level_per_eV_per_atom": 0.29, "mean_states_per_eV_per_atom_in_ranges_from_the_fermi_level": {"−1.5 to 0 eV": 0.49, "−0.3 to 0 eV": 0.28, "0 to 0.3 eV": 0.27, "0 to 1.5 eV": 0.25}, "shares_at_the_fermi_level_percent": {"Fe 3d": 30, "Si 3p": 23, "Al 3p": 20, "the rest": 26}, "states_at_the_fermi_level_per_eV_per_atom_of_its_element": {"Fe 3d": 0.53, "Al 3p": 0.12, "Si 3p": 0.2}}, "structure": {"cell": {"a": 6.021, "b": 6.025, "c": 9.408}, "sites": [["Fe", "4c", 0, 0.0118, 0.25], ["Al", "4a", 0, 0, 0], ["Al", "8d", 0.1397, 0.3675, 0.1366], ["Si", "8d", 0.1637, 0.3274, 0.8451]], "relaxed_in": "r²SCAN", "starting_structure": "a calculated one from the Materials Project"}, "ground_state": {"method": "r²SCAN", "program": "our DFT code", "energy_above_hull_meV_per_atom": 16, "magnetic_order": "none"}, "notes_on_the_results": {"notes": ["Within 1.5 eV of the Fermi level the density of states, per eV and atom and averaged over about 0.1 eV, is highest (0.86) at the lower end of that range. Within 1.5 eV of the Fermi level it is lowest (0.13) at +0.70 eV."]}, "run_times": {"this_property": ["Our DFT code, r²SCAN single point with density of states (24 atoms, 144 k-points, 847-point k-mesh for the density of states): 40 s on 16 vCPUs (AMD EPYC)."]}}